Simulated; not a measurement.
{"material": "amorphous SiO₂/largely crystalline HfO₂ with an oxide layer of 75% Sn and 25% Na", "family": "dipole layers between amorphous silica and largely crystalline hafnia", "design": {"dopant": "Na", "codopant": "Sn", "share": 75}, "added_cations_1e14_per_cm2": {"Na": 1.81, "Sn": 5.44}, "method": "Learned potentials made this structure. NEP89 quenched the two films, and PET-MAD relaxed them, and then, with every mass set to 25 u, melted the middle of the stack at 5000 K, held it at 3200 K for 4.5 ps, cooled it to 1400 K in 9 ps and then to 100 K, and relaxed it. r²SCAN at 500 eV (PAW, Γ point, dipole correction) then relaxed it for up to 12 steps, towards 0.12 eV/Å. Atoms tagged 0 stayed where the potentials put them, and those tagged 2 moved as one body. The undoped stacks' and crystalline oxides' values were calculated beforehand in the DFT code, with the same PAW files. A threshold shift is the vacuum step of a blank, which is the same stack with a layer of HfO₂, less this stack's.", "check_against_measurements": "This method missed its check: for six elements, differences between mean shifts were 0.32 V off, where 0.25 was allowed and predicting no change gives 0.44. That supports a large change's direction, and not its size. The other quantities are unchecked. No measured shift was compared for Na. No measured shift was compared for Sn.", "limits": "There is no silicon channel, gate metal or fixed charge, and the layer was put at the interface by hand. The potentials have no explicit long-range electrostatics. PET-MAD's energies favour large dipoles more than r²SCAN's do, so it probably exaggerates differences between layers. The slab's free faces can set its gap. The melt's height is fixed by an assumed volume for each oxide, which the added thickness mostly repeats.", "note": "This is one small glass. Its step scatters from glass to glass by 0.6 to 1.2 V, depending on the layer, so only the mean of many is a prediction. A state's shares are as the DFT code divides it among the atoms, and another division would give other shares.", "zero_of_the_shifts": "The blank only adds HfO₂ to HfO₂, which should shift nothing, yet its vacuum step lies 0.26 ± 0.05 V from that of the stack with no layer, for an unknown cause. So the zero of these shifts is unsure by about that much, and those from the blank were mostly more negative than the measured ones.", "threshold_shift_of_all_cells_V": {"mean": -0.454, "standard_error": 0.077, "cells": 123, "mean_from_the_stack_with_no_layer": -0.196}, "r2SCAN": {"vacuum_step_hafnia_less_silica_eV": -1.888, "slab_gap_eV": 2.681, "highest_filled_state_shares": {"Si": 0.0, "O": 0.94, "Hf": 0.05, "Sn": 0.0, "Na": 0.01}, "lowest_empty_state_shares": {"Si": 0.01, "O": 0.6, "Hf": 0.04, "Sn": 0.34, "Na": 0.01}, "threshold_shift_V": 0.109, "largest_force_left_eV_per_angstrom": 0.082, "dopants": {"Na": {"effective_coordination_number": 4.66, "oxygen_bond_angstrom": 2.488, "share_of_its_oxygens_on_Si": 0.2, "share_of_its_oxygens_on_Hf": 0.5}, "Sn": {"effective_coordination_number": 4.73, "oxygen_bond_angstrom": 2.004, "share_of_its_oxygens_on_Si": 0.14, "share_of_its_oxygens_on_Hf": 0.67}}, "Si_O_Si_bridges": 47, "oxygens_on_one_Si": 3, "O_O_bonds": 0}, "structure_from_the_learned_potentials": {"cell_angstrom": [10.5, 10.5, 29.0], "elements": "Si O O Si O O O O O O O O O O Si O O O O Si O Si O Si O O O Si O O Si O Si Si O O O O O Si O O Si Si Si Si Si O O O O O O Si Si O O O Si Si Si Si O O O O O O Si Si O O O O O Hf O O Hf Hf O O O Hf Hf O Hf O Hf O O Hf O O O O O O O O O O Hf Hf O Hf O Hf Hf Hf O O Hf O O O O O O O O Hf O O O O O O Hf O O Hf O Hf Hf O Hf O Hf Hf Hf O O O O O O Sn Na O O O O O O Na O O O Sn O Sn Sn Sn Sn", "tags": "011000001100101101111111010100100110011011101011111001101100001100000110122221121212221222111222221221211121111121112211121121211222111122212122111111111111111111111", "positions_angstrom": [[5.218, 5.362, 7.965], [0.997, 5.873, 11.509], [8.031, 3.857, 9.185], [4.324, 3.213, 6.077], [1.137, 1.319, 5.892], [6.629, 0.207, 6.095], [0.399, 10.289, 8.047], [4.559, 6.758, 7.406], [2.483, 3.977, 10.121], [2.604, 1.074, 12.752], [2.836, 3.386, 5.435], [2.194, 7.564, 6.622], [0.753, 8.056, 9.93], [7.838, 1.337, 8.212], [1.412, 3.047, 9.327], [9.351, 6.103, 9.997], [4.456, 1.588, 6.205], [9.001, 9.266, 9.649], [5.627, 4.417, 11.814], [10.41, 1.396, 11.24], [5.39, 5.545, 9.535], [4.456, 9.812, 9.437], [3.698, 0.382, 10.423], [6.098, 2.882, 11.941], [0.028, 6.51, 5.474], [10.093, 10.374, 11.723], [10.154, 7.907, 7.628], [10.471, 6.928, 10.846], [5.563, 3.87, 5.2], [4.366, 4.037, 7.499], [1.795, 2.417, 13.204], [4.326, 9.26, 6.254], [7.028, 4.199, 5.902], [9.326, 4.804, 9.038], [9.585, 7.845, 11.892], [3.38, 8.829, 8.618], [7.637, 2.713, 6.111], [5.502, 9.007, 10.339], [4.912, 1.895, 12.385], [1.472, 2.885, 6.171], [4.689, 9.762, 12.577], [7.486, 9.458, 11.835], [5.939, 8.733, 12.002], [0.607, 7.782, 6.304], [2.324, 4.916, 11.452], [0.201, 0.11, 6.425], [8.965, 9.271, 11.28], [3.563, 5.934, 11.457], [0.3, 2.236, 12.577], [7.154, 2.98, 13.195], [3.814, 3.123, 16.45], [1.792, 2.91, 7.763], [9.182, 0.542, 6.114], [5.146, 5.794, 11.114], [7.863, 2.281, 9.548], [9.522, 5.233, 7.524], [6.565, 2.25, 10.514], [1.111, 1.665, 10.147], [10.381, 8.952, 8.86], [7.81, 1.194, 6.61], [5.103, 0.162, 6.647], [3.623, 8.076, 7.193], [0.064, 3.893, 9.462], [9.049, 1.842, 10.531], [5.194, 0.178, 8.254], [0.514, 9.245, 5.59], [6.644, 5.122, 7.197], [0.252, 3.848, 5.698], [9.777, 5.136, 5.936], [3.986, 0.607, 12.012], [2.349, 3.874, 12.706], [8.309, 4.967, 5.215], [8.903, 9.661, 18.176], [5.47, 8.444, 21.975], [5.472, 5.725, 21.79], [1.974, 6.98, 23.372], [1.973, 5.726, 21.79], [7.287, 7.124, 19.799], [9.027, 5.844, 19.704], [5.468, 1.724, 23.364], [9.09, 7.094, 18.002], [3.719, 0.431, 23.728], [1.098, 10.267, 18.004], [7.22, 9.562, 22.261], [0.221, 4.317, 22.278], [1.968, 3.2, 21.982], [3.918, 8.686, 18.144], [7.217, 2.872, 23.798], [8.967, 1.724, 23.366], [8.97, 3.203, 21.985], [8.823, 4.628, 17.913], [10.41, 3.006, 18.19], [7.027, 3.034, 16.215], [7.22, 8.126, 23.794], [1.964, 0.476, 21.777], [8.974, 5.731, 21.797], [8.967, 0.478, 21.778], [1.972, 8.446, 21.974], [2.023, 7.777, 17.752], [0.218, 2.871, 23.8], [5.469, 0.474, 21.776], [1.694, 9.777, 15.27], [3.72, 4.314, 22.271], [1.98, 0.766, 19.599], [0.195, 4.538, 19.952], [5.458, 6.064, 19.667], [3.722, 8.128, 23.793], [2.08, 5.97, 19.618], [3.842, 3.316, 18.522], [1.773, 0.896, 16.413], [7.191, 10.149, 20.157], [5.668, 2.137, 18.514], [5.471, 6.978, 23.373], [7.309, 4.535, 20.09], [3.671, 7.181, 19.75], [3.681, 1.846, 19.989], [7.217, 0.43, 23.733], [3.724, 5.683, 23.745], [8.502, 2.171, 18.74], [0.339, 7.062, 19.78], [3.723, 4.617, 20.176], [3.721, 9.563, 22.257], [0.205, 1.742, 19.853], [3.434, 0.232, 17.526], [7.221, 5.683, 23.751], [2.615, 5.002, 17.937], [8.971, 8.449, 21.983], [0.182, 9.681, 20.168], [9.06, 0.494, 19.698], [5.471, 3.199, 21.979], [0.228, 5.684, 23.754], [1.967, 1.724, 23.365], [1.948, 2.408, 18.204], [5.31, 0.546, 19.668], [7.247, 8.409, 18.164], [7.288, 7.911, 16.231], [0.222, 9.565, 22.259], [0.216, 0.43, 23.734], [8.973, 6.981, 23.379], [0.145, 8.545, 18.394], [7.22, 4.317, 22.276], [5.739, 9.816, 18.085], [3.718, 2.872, 23.794], [0.225, 8.127, 23.793], [5.481, 4.697, 18.205], [5.462, 5.494, 14.875], [2.354, 6.051, 14.914], [2.369, 4.361, 15.924], [8.649, 8.158, 14.188], [5.89, 7.058, 11.735], [8.467, 5.547, 14.797], [5.444, 7.341, 18.052], [3.677, 9.77, 20.011], [4.023, 8.221, 15.988], [10.497, 7.618, 15.912], [5.343, 1.261, 16.304], [6.381, 8.406, 13.676], [0.445, 4.468, 16.586], [10.464, 1.72, 16.739], [7.104, 3.499, 18.179], [1.829, 2.539, 14.834], [6.969, 4.244, 14.693], [5.679, 7.427, 15.186], [2.007, 7.866, 15.644], [9.561, 5.904, 16.373]]}, "structure_after_r2SCAN": {"cell_angstrom": [10.5, 10.5, 29.0], "elements": "Si O O Si O O O O O O O O O O Si O O O O Si O Si O Si O O O Si O O Si O Si Si O O O O O Si O O Si Si Si Si Si O O O O O O Si Si O O O Si Si Si Si O O O O O O Si Si O O O O O Hf O O Hf Hf O O O Hf Hf O Hf O Hf O O Hf O O O O O O O O O O Hf Hf O Hf O Hf Hf Hf O O Hf O O O O O O O O Hf O O O O O O Hf O O Hf O Hf Hf O Hf O Hf Hf Hf O O O O O O Sn Na O O O O O O Na O O O Sn O Sn Sn Sn Sn", "tags": "011000001100101101111111010100100110011011101011111001101100001100000110122221121212221222111222221221211121111121112211121121211222111122212122111111111111111111111", "positions_angstrom": [[5.218, 5.362, 7.965], [0.999, 5.862, 11.509], [8.007, 3.866, 9.195], [4.324, 3.213, 6.077], [1.137, 1.319, 5.892], [6.629, 0.207, 6.095], [0.399, 10.289, 8.047], [4.559, 6.758, 7.406], [2.462, 3.956, 10.11], [2.527, 0.983, 12.648], [2.836, 3.386, 5.435], [2.194, 7.564, 6.622], [0.755, 8.054, 9.93], [7.838, 1.337, 8.212], [1.384, 3.034, 9.316], [9.349, 6.099, 9.994], [4.456, 1.588, 6.205], [8.992, 9.242, 9.635], [5.7, 4.408, 11.801], [10.349, 1.387, 11.208], [5.379, 5.54, 9.537], [4.46, 9.8, 9.416], [3.666, 0.352, 10.376], [6.047, 2.832, 11.833], [0.028, 6.51, 5.474], [10.075, 10.361, 11.696], [10.154, 7.907, 7.628], [10.474, 6.918, 10.835], [5.563, 3.87, 5.2], [4.366, 4.037, 7.499], [1.752, 2.33, 13.121], [4.326, 9.26, 6.254], [7.028, 4.199, 5.902], [9.311, 4.799, 9.034], [9.587, 7.834, 11.883], [3.38, 8.829, 8.618], [7.637, 2.713, 6.111], [5.502, 8.998, 10.324], [4.79, 1.943, 12.292], [1.472, 2.885, 6.171], [4.715, 9.797, 12.553], [7.481, 9.449, 11.812], [5.941, 8.737, 11.982], [0.607, 7.782, 6.304], [2.308, 4.875, 11.449], [0.201, 0.11, 6.425], [8.956, 9.254, 11.263], [3.566, 5.866, 11.487], [0.237, 2.219, 12.548], [7.177, 2.764, 13.007], [3.949, 2.77, 16.203], [1.792, 2.91, 7.763], [9.182, 0.542, 6.114], [5.145, 5.769, 11.118], [7.819, 2.285, 9.526], [9.522, 5.233, 7.524], [6.458, 2.22, 10.391], [1.056, 1.65, 10.124], [10.381, 8.952, 8.86], [7.81, 1.194, 6.61], [5.103, 0.162, 6.647], [3.623, 8.076, 7.193], [0.036, 3.876, 9.461], [8.969, 1.836, 10.547], [5.194, 0.178, 8.254], [0.514, 9.245, 5.59], [6.644, 5.122, 7.197], [0.252, 3.848, 5.698], [9.777, 5.136, 5.936], [3.949, 0.591, 11.952], [2.309, 3.8, 12.677], [8.309, 4.967, 5.215], [9.045, 9.299, 17.923], [5.617, 8.029, 21.723], [5.618, 5.31, 21.538], [2.12, 6.564, 23.12], [2.119, 5.311, 21.538], [7.428, 6.727, 19.582], [9.172, 5.47, 19.465], [5.615, 1.309, 23.112], [9.225, 6.74, 17.787], [3.865, 0.016, 23.476], [1.193, 9.926, 17.741], [7.366, 9.146, 22.009], [0.367, 3.902, 22.026], [2.114, 2.784, 21.73], [4.044, 8.294, 17.944], [7.363, 2.456, 23.546], [9.114, 1.309, 23.114], [9.116, 2.787, 21.733], [8.952, 4.276, 17.682], [10.541, 2.663, 17.963], [7.167, 2.706, 16.001], [7.366, 7.71, 23.542], [2.11, 0.06, 21.525], [9.121, 5.315, 21.544], [9.113, 0.062, 21.525], [2.119, 8.031, 21.722], [2.156, 7.437, 17.508], [0.364, 2.455, 23.547], [5.615, 0.058, 21.524], [1.882, 9.506, 15.037], [3.866, 3.899, 22.018], [2.135, 0.382, 19.339], [0.345, 4.155, 19.717], [5.585, 5.673, 19.43], [3.868, 7.712, 23.541], [2.208, 5.576, 19.401], [3.997, 2.921, 18.271], [1.909, 0.613, 16.209], [7.334, 9.711, 19.88], [5.823, 1.759, 18.279], [5.617, 6.562, 23.121], [7.45, 4.133, 19.853], [3.794, 6.789, 19.526], [3.826, 1.465, 19.757], [7.363, 0.014, 23.481], [3.87, 5.267, 23.493], [8.64, 1.805, 18.524], [0.484, 6.679, 19.533], [3.869, 4.217, 19.931], [3.868, 9.147, 22.005], [0.352, 1.359, 19.6], [3.533, -0.076, 17.432], [7.368, 5.268, 23.499], [2.818, 4.664, 17.715], [9.118, 8.033, 21.731], [0.327, 9.287, 19.915], [9.219, 0.12, 19.445], [5.617, 2.783, 21.727], [0.375, 5.268, 23.502], [2.113, 1.309, 23.113], [2.076, 2.07, 17.969], [5.438, 0.164, 19.415], [7.381, 8.069, 17.997], [7.452, 7.559, 16.053], [0.368, 9.149, 22.007], [0.362, 0.014, 23.482], [9.12, 6.566, 23.127], [0.286, 8.179, 18.138], [7.366, 3.901, 22.024], [5.852, 9.446, 17.822], [3.864, 2.456, 23.542], [0.372, 7.712, 23.54], [5.629, 4.32, 17.969], [5.6, 5.25, 14.74], [2.515, 5.792, 14.724], [2.532, 4.102, 15.74], [8.752, 8.115, 14.15], [5.848, 7.055, 11.742], [8.616, 5.214, 14.577], [5.584, 6.977, 17.846], [3.83, 9.373, 19.793], [4.145, 7.931, 15.812], [10.628, 7.329, 15.708], [5.52, 0.873, 16.035], [6.393, 8.406, 13.66], [0.604, 4.225, 16.423], [10.579, 1.383, 16.519], [7.252, 3.129, 17.961], [1.86, 2.352, 14.739], [7.08, 3.973, 14.536], [5.814, 7.176, 15.023], [2.134, 7.597, 15.414], [9.688, 5.604, 16.147]]}, "run_times": ["melt and quench of 2 cells with the learned potential PET-MAD, 64 runs (165 atoms): 2,116 to 9,102 s each on 4 vCPUs (AMD EPYC, Intel Xeon).", "r²SCAN relaxation, 128 runs (165 atoms): 138 to 1,027 s each on 16 vCPUs (AMD EPYC, Intel Xeon).", "HSE06 single point, 4 runs (165 atoms): 750 to 912 s each on 16 vCPUs (Intel Xeon)."]}